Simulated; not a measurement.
{"formula": "C32H22As2N4O2", "space_group": "P-1", "property": "relaxed structure and formation energy", "method": {"name": "r²SCAN+rVV10", "program": "dft", "known_error": "On molecular and organic crystals with hydrogen in our tests, none with a Hubbard U, it put 14 formation energies 0.1 eV per atom below their measured enthalpies, and made volumes 5% too small, on average. Its competing phases and elements may have used any of our builds. Put on one zero, their energies agreed within 0.13 meV per atom in nine of ten, but about one magnetic run in fifty ended in another state."}, "notes": ["The hull is built from a list of measured and predicted phases of these elements, in the same method. Most of those were relaxed by a learned potential and then loosely by DFT, which in a few left the potential's cell as it was.", "The formation energy leaves out zero-point energy, which matters with so much hydrogen.", "The cohesive energy is relative to free atoms, and not to free molecules.", "An organic compound can lie far above the hull and still keep, since its bonds change only over high barriers.", "The groups are judged by their atoms' distances, and leave out bonds to metals.", "A label such as C1 counts that element's sites, in the structure's order.", "Our list of phases has no other structure of this formula, so none was compared.", "In a crystal of molecules, the gap in r²SCAN+rVV10 was typically 35 to 45% narrower than by G₀W₀ in our tests."], "structure": {"cell": {"a": 8.23, "b": 8.873, "c": 9.774, "alpha": 70.56, "beta": 72.34, "gamma": 73.68}, "sites": [["C", "2i", 0.0295, 0.3292, 0.1511], ["C", "2i", 0.0988, 0.2741, 0.2756], ["C", "2i", 0.1072, 0.0743, 0.1144], ["C", "2i", 0.1693, 0.1083, 0.3238], ["C", "2i", 0.1749, 0.0056, 0.2409], ["C", "2i", 0.1977, 0.1841, 0.5317], ["C", "2i", 0.2232, 0.0589, 0.4656], ["C", "2i", 0.2345, 0.1475, 0.6698], ["C", "2i", 0.2745, 0.6162, 0.1438], ["C", "2i", 0.2902, 0.5132, 0.284], ["C", "2i", 0.2884, 0.9007, 0.5414], ["C", "2i", 0.3229, 0.8768, 0.6787], ["C", "2i", 0.4038, 0.7051, 0.0593], ["C", "2i", 0.4335, 0.4964, 0.3391], ["C", "2i", 0.4348, 0.4194, 0.7481], ["C", "2i", 0.4512, 0.3136, 0.8873], ["H", "2i", 0.0336, 0.5438, 0.8847], ["H", "2i", 0.113, -0.0016, 0.0451], ["H", "2i", 0.1618, 0.6324, 0.1006], ["H", "2i", 0.2098, 0.2421, 0.7248], ["H", "2i", 0.229, 0.8759, 0.272], ["H", "2i", 0.3088, 0.7976, 0.4976], ["H", "2i", 0.3207, 0.4375, 0.7064], ["H", "2i", 0.3718, 0.7544, 0.7416], ["H", "2i", 0.3515, 0.2439, 0.9536], ["H", "2i", 0.3891, 0.7922, 0.9532], ["H", "2i", 0.442, 0.4176, 0.4496], ["As", "2i", 0.1105, 0.3947, 0.4072], ["O", "2i", 0.1005, 0.4983, 0.5714], ["N", "2i", 0.0335, 0.232, 0.0701], ["N", "2i", 0.2969, -0.0046, 0.7431]], "relaxed_in": "r²SCAN+rVV10", "before_relaxation": {"source": "a measured one from the Crystallography Open Database", "space_group": "P-1", "cell": {"a": 8.366, "b": 8.971, "c": 9.981, "alpha": 70.61, "beta": 73.3, "gamma": 74.16}, "sites": [["C", "2i", 0.0315, 0.3341, 0.1518], ["C", "2i", 0.0967, 0.2789, 0.2759], ["C", "2i", 0.1109, 0.0846, 0.1145], ["C", "2i", 0.1662, 0.1148, 0.3225], ["C", "2i", 0.1747, 0.0153, 0.2402], ["C", "2i", 0.1928, 0.1886, 0.5275], ["C", "2i", 0.2192, 0.0651, 0.4632], ["C", "2i", 0.2315, 0.1526, 0.6623], ["C", "2i", 0.2652, 0.6155, 0.1501], ["C", "2i", 0.2818, 0.5156, 0.2878], ["C", "2i", 0.2847, 0.9106, 0.5368], ["C", "2i", 0.3204, 0.8869, 0.6703], ["C", "2i", 0.3945, 0.6985, 0.0653], ["C", "2i", 0.4254, 0.4982, 0.3381], ["C", "2i", 0.4455, 0.4218, 0.7487], ["C", "2i", 0.4619, 0.322, 0.8841], ["H", "2i", 0.0191, 0.5576, 0.8766], ["H", "2i", 0.1196, 0.0189, 0.0566], ["H", "2i", 0.1694, 0.6266, 0.1154], ["H", "2i", 0.2115, 0.2357, 0.7048], ["H", "2i", 0.2214, 0.9058, 0.2676], ["H", "2i", 0.3045, 0.8247, 0.4978], ["H", "2i", 0.3478, 0.4355, 0.7156], ["H", "2i", 0.3643, 0.7824, 0.7195], ["H", "2i", 0.3752, 0.2676, 0.9424], ["H", "2i", 0.3839, 0.7681, 0.9741], ["H", "2i", 0.435, 0.4324, 0.4308], ["As", "2i", 0.1064, 0.3973, 0.4066], ["O", "2i", 0.0991, 0.4996, 0.57], ["N", "2i", 0.0375, 0.2404, 0.0714], ["N", "2i", 0.2963, 0.0037, 0.7334]]}}, "values": {"formation_energy_eV_per_atom": 0.04, "energy_above_hull_meV_per_atom": 271, "cohesive_energy_eV_per_atom": 5.27, "band_gap_eV": 2.93, "gap_is_direct": true, "least_direct_gap_eV": 2.93, "density_g_per_cm3": 1.7, "volume_Å3_per_atom": 10.13, "magnetic_order": "none", "covalent_groups_of_non_metals_per_formula_unit": {"C32H22As2N4O2": 1}, "dimensions_of_bonding": 0, "is_polar": false, "nearest_neighbours_Å": {"C–H": 1.08, "C–N": 1.34, "C–C": 1.38, "As–O": 1.72}, "neighbours": {"C1, C3, C8 and C12": "1 H at 1.08 to 1.09 Å, 1 N at 1.34 Å and 1 C at 1.38 to 1.39 Å (N–C–C 122 to 124°)", "C2, C6 and C10": "2 C at 1.38 to 1.40 Å (119 to 121° apart) and 1 As at 1.92 to 1.96 Å", "C4 and C7": "3 C at 1.39 to 1.47 Å", "C5, C9, C11, C13, C14, C15 and C16": "1 H at 1.08 to 1.09 Å and 2 C at 1.39 Å (C–C–C 118 to 120°)", "H1, H2, H3, H4, H5, H6, H7, H8, H9, H10 and H11": "1 C at 1.08 to 1.09 Å", "As": "2 O at 1.72 and 2.07 Å and 3 C (1 at 1.92, 1 at 1.94 and 1 at 1.96 Å)", "O": "2 As at 1.72 and 2.07 Å (100° apart)", "N1 and N2": "2 C at 1.34 Å (117 to 118° apart)"}, "lowest_mixture_of_other_formulas": [{"formula": "C", "share_of_atoms": 0.492}, {"formula": "NH3·H2O", "space_group": "Pbca", "share_of_atoms": 0.226, "formation_energy_eV_per_atom": -0.675}, {"formula": "NH3", "space_group": "P2_13", "share_of_atoms": 0.129, "formation_energy_eV_per_atom": -0.365, "structure_is_from": "the Materials Project"}, {"formula": "CH4", "space_group": "I-43m", "share_of_atoms": 0.121, "formation_energy_eV_per_atom": -0.258, "structure_is_from": "the Materials Project"}, {"formula": "As", "share_of_atoms": 0.032}], "energy_above_that_mixture_meV_per_atom": 271}, "measured": ["Measured at 273 K: a = 8.366 Å, b = 8.971 Å, c = 9.981 Å, α = 70.61°, β = 73.30° and γ = 74.16° (Fujii et al., Chemical communications (Cambridge, England), 2020; COD 7126511). The relaxed volume is 5.3% smaller. In the measured cell, the relaxed fractional coordinates put every atom but H within 0.13 Å of its measured place, and every H within 0.31 Å. A measured place of H is often rough, above all where it was found with X-rays, which hardly see H and put it too near the atom that it is bonded to."], "notes_on_the_results": {"notes": ["DFT reaches this structure both by itself and after a learned potential has taken the relaxation's first steps. No distortion of lower symmetry was looked for, except any that an order of spins or orbitals brings, so the crystal may be unstable against one.", "Its volume ends 5% smaller than in the measured structure from which it began. The calculation leaves out thermal and zero-point expansion.", "The strongest bonds, judged by their lengths, form separate C₃₂H₂₂As₂O₂N₄ groups, and the shortest contact between those is H–H at 2.08 Å. Between atoms other than H it is C–N at 3.34 Å.", "The formation energy is relative to graphite, H₂ molecules, grey As, O₂ molecules and N₂ molecules.", "No moments survive from a start with parallel spins.", "The band gap is direct, at a point near k = (0, 0.07, −0.25). The conduction bands are as low at Γ, to within 0.01 eV. Here k is in the reciprocal axes of the conventional cell."]}, "run_times": {"relaxation_and_ground_state": ["The learned potential PET-MAD, first guess at the structure, which DFT may not use (62 atoms): 2.0 min on 4 vCPUs (AMD EPYC).", "r²SCAN+rVV10 single point, 2 runs (62 atoms, 18 k-points, spin-polarised): 11 to 16 s each on 16 vCPUs (AMD EPYC).", "r²SCAN+rVV10 relaxation, 3 runs (62 atoms): from 28 s (12 k-points, 10 steps) to 87 s (18 k-points, 14 steps) on 16 vCPUs (Intel Xeon), summing to 2.5 min.", "r²SCAN+rVV10 single point with band energies, 2 runs (62 atoms, 3×3×3 k-mesh): 13 s (bands at 30 k-points) and 22 s (bands at 96 k-points) on 16 vCPUs (AMD EPYC).", "Together these used 64 vCPU-minutes."]}}